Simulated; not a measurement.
{"material": "an amorphous solid of 34.0% Si, 66.0% Te by atoms", "nominal_atomic_percent": {"Si": 34.0, "Te": 66.0}, "how_its_cells_were_made": "A learned potential (a NEP) cooled 6 melts of about 100 atoms (starting temperature 1200 K) at 0.7 K/ps, under 0.3 GPa, and another, PET-MAD, annealed them. VASP, in r²SCAN+rVV10 without spin, then relaxed each glass's atoms and volume at 0 K. The melts were cooled under a load, which was chosen to bring six trial glasses near their measured densities. So fast a quench leaves more disorder than a real glass has, and the composition may really crystallise or unmix.", "cell": "Number 4 of 6. One cell's values scatter about the glass's.", "atoms_in_the_cell": {"Si": 34, "Te": 66}, "structure": {"method": "A learned potential's quench, last relaxed in r²SCAN+rVV10 by our DFT code.", "cubic_cell_side_angstrom": 15.284, "positions_angstrom": {"Si": [[3.72, 10.16, 7.63], [12.33, 7.77, 5.89], [9.94, 13.31, 9.38], [3.37, 1.01, 11.14], [0.36, 7.2, 7.71], [7.7, 6.34, 10.19], [10.24, 7.37, 6.87], [11.74, 9.93, 0.51], [14.45, 7.89, 11.48], [0.28, 3.2, 1.38], [10.28, 15.06, 5.93], [7.33, 3.42, 0.25], [5.24, 12.69, 9.84], [2.88, 13.0, 9.52], [8.15, 9.68, 0.7], [12.46, 15.23, 6.82], [2.62, 1.68, 3.83], [12.18, 1.42, 10.88], [3.58, 8.55, 5.91], [9.1, 9.29, 9.27], [0.26, 2.96, 12.83], [9.6, 3.45, 12.54], [14.68, 1.71, 5.21], [7.33, 2.14, 2.22], [7.18, 15.01, 7.3], [4.92, 1.17, 4.12], [6.44, 6.42, 0.95], [6.45, 14.72, 9.52], [14.95, 5.22, 13.35], [4.37, 8.92, 3.68], [2.44, 11.41, 1.56], [11.24, 9.3, 2.73], [2.29, 12.92, 13.33], [3.85, 6.63, 9.0]], "Te": [[12.99, 5.88, 11.91], [1.34, 15.04, 2.88], [12.82, 2.41, 6.85], [2.34, 8.96, 2.18], [2.6, 3.31, 11.9], [9.43, 5.14, 6.14], [5.28, 5.41, 10.7], [7.07, 8.82, 10.68], [8.8, 8.64, 2.95], [1.97, 0.05, 9.29], [9.85, 1.99, 2.63], [11.82, 12.5, 0.59], [14.59, 5.4, 0.57], [15.23, 13.09, 14.21], [13.59, 9.97, 12.6], [7.55, 4.73, 8.23], [13.76, 2.81, 3.13], [12.0, 11.33, 4.05], [13.9, 8.87, 15.1], [14.71, 9.04, 9.22], [3.32, 8.95, 9.81], [4.96, 14.91, 6.14], [6.24, 3.31, 4.18], [5.59, 1.73, 10.11], [0.21, 1.42, 14.84], [6.09, 11.6, 11.87], [5.01, 6.67, 6.78], [9.92, 9.13, 14.29], [11.79, 0.54, 13.2], [9.53, 13.03, 14.45], [1.43, 11.85, 11.24], [5.92, 0.05, 2.08], [1.98, 11.96, 7.4], [5.58, 6.72, 3.33], [13.6, 5.89, 7.02], [11.73, 3.18, 13.98], [3.95, 14.82, 13.09], [12.89, 10.16, 6.49], [8.54, 14.65, 10.93], [8.77, 5.82, 12.49], [12.31, 14.47, 9.38], [5.22, 4.64, 14.94], [8.78, 1.61, 6.77], [5.91, 11.43, 7.72], [1.12, 8.16, 5.51], [0.03, 12.17, 1.52], [2.56, 3.69, 2.29], [7.67, 12.14, 1.0], [8.54, 9.23, 6.8], [1.63, 2.48, 6.03], [7.97, 1.84, 13.66], [14.5, 2.34, 10.58], [8.99, 13.06, 6.95], [10.73, 11.07, 10.13], [6.15, 8.54, 14.96], [3.66, 11.28, 14.65], [3.53, 12.82, 3.39], [1.63, 5.39, 8.88], [5.78, 10.97, 3.56], [1.27, 7.09, 12.68], [10.29, 2.93, 10.15], [14.41, 14.46, 5.33], [8.78, 5.37, 1.05], [10.69, 7.31, 9.36], [10.19, 14.67, 3.43], [12.6, 7.29, 3.43]]}}, "density": {"method": "The volume that VASP's r²SCAN+rVV10 gave after the learned potential's quench.", "known_error": "It was about 4% under the measured density in 32 chalcogenide glasses and films.", "g_per_cm3": 4.36}, "thermal_conductivity": {"method": "Calculated by the harmonic theory of Allen and Feldman, in r²SCAN+rVV10 without spin, by our plane-wave PAW DFT code. That relaxed the cell's atoms again at its volume, to 0.003 eV/Å, and found its force constants by perturbation theory, at 300 eV and Γ. They were interpolated to 4×4×4 wavevectors, with the long-ranged forces of the Born charges. A mode's diffusivity sums its couplings to the others by the heat flux, and we gave that sum's delta function a Gaussian's standard deviation of 0.34 meV, which is four spacings of the lower half of the modes. The modes have Bose–Einstein statistics, and the structure is frozen at every temperature. Anharmonicity, the long free paths of sound waves, any electrons' heat and a film's interfaces are left out.", "known_error": "It usually reads low, and it failed its check on changes. For about 35 chalcogenide glasses and films at room temperature, it gave a median of about 0.75 of the measured value, and 0.6 to 1.15 for eight in ten. Most bulk selenides read about 0.7, as did Ge₂Sb₂Te₅, the best-measured film, while one laboratory's films and two Te-rich glasses mostly read high. It followed the changes among bulk Ge–Ga–Se glasses, but among like tellurides it did worse than assuming none. Other temperatures are unchecked, and many such glasses soften or crystallise below 600 K.", "at_300_k_w_per_m_k": 0.124, "along_x_y_and_z_at_300_k_w_per_m_k": [0.133, 0.119, 0.12], "by_temperature_w_per_m_k": {"100 K": 0.109, "150 K": 0.116, "200 K": 0.12, "250 K": 0.123, "300 K": 0.124, "400 K": 0.126, "500 K": 0.126, "600 K": 0.127}}, "dielectric_response": {"method": "Perturbation theory in r²SCAN+rVV10 by our DFT code, on one shifted k-point, with the ions' part from the harmonic modes at Γ. One soft mode can dominate that part in a cell.", "known_error": "These weren't checked against measurements, and defect levels in a quenched cell's gap can inflate them. In 99 chalcogenide cells the electronic constant was a median 6% above that of a method in VASP, and the static one 9%.", "electronic_dielectric_constant": 8.99, "static_dielectric_constant": 12.3, "mean_born_charges_e": {"Si": 1.73, "Te": -0.89}}, "run_times": ["r²SCAN+rVV10 relaxation, perturbation theory with a field and Allen–Feldman sums in our DFT code (100 atoms): 2,439 s on 16 vCPUs (AMD EPYC)."]}